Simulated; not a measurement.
{"formula": "Tl2SbOF5", "space_group": "I4mm", "property": "one free layer's structure and bands, and the energy to peel it off the crystal", "method": {"name": "r²SCAN+rVV10", "program": "dft", "known_error": "In our tests its exfoliation energies lay within the wide scatter of measurements for three crystals and 35% under the one measurement for a fourth, the gaps of 11 monolayers were on average a fifth narrower than tunnelling spectra give on a substrate (which itself narrows them), and the ionisation energies of three dichalcogenides were within 0.15 eV of the usual values on a substrate, so that with the narrow gaps their affinities came out 0.4 to 0.6 eV too large, while wide-gap BN's ionisation energy was 1.5 eV too small."}, "notes": ["A layer's two faces differ, and the crystal's layers all point one way, so the free layer's energy includes that of the field across it, which the crystal lacks.", "The layer is polar, so its ionisation energies and affinities are for its lower face and then its upper one, by the heights in its structure.", "The layer's values leave out spin–orbit coupling, which can narrow a gap by up to about 1 eV, and move its edges, where they have Tl or Sb states.", "The layer was relaxed with about 14 Å of vacuum between its images, keeping its symmetry, and wasn't tested for distortions or unstable vibrations. Its cell is converged to about 0.3% by its stress, with any steps made between relaxations in fixed cells.", "The space group and the ground state are the bulk crystal's, as are the sizes of the errors in the later notes, though their warnings about the method hold for the layer too.", "The remaining notes are on the crystal's structure and ground state.", "The gap of a halide in r²SCAN+rVV10 is typically 25 to 35% too narrow, by our tests.", "With spin–orbit coupling a gap in r²SCAN+rVV10 is usually too narrow, so it needn't be nearer the real one than the gap without."], "caution": "Some of these results are doubtful; see the notes after them.", "values": {"exfoliation_energy_meV_per_Å2": 53.1, "exfoliation_energy_meV_per_atom": 198, "exfoliation_energy_without_relaxing_the_layer_meV_per_Å2": 115.6, "layer_band_gap_eV": 2.64, "layer_gap_is_direct": true, "layer_valence_top_at": "M", "layer_conduction_bottom_at": "M", "layer_ionisation_energy_eV": [5.18, 8.48], "layer_electron_affinity_eV": [2.54, 5.84], "layer_step_in_vacuum_level_eV": 3.3, "layer_magnetic_order": "none", "layer_thickness_between_outermost_nuclei_Å": 3.73, "layer_strain_when_freed_percent": 1.4, "layer_spacing_in_the_crystal_Å": 4.74, "shortest_contact_between_layers_Å": 2.93}, "structure": {"free_layer": {"layer_group_in_its_standard_setting": "p4mm", "cell": {"a": 5.869, "b": 5.869, "gamma": 90.0}, "columns": ["element", "x", "y", "height_Å"], "atoms": [["Tl", 0.0, 0.5, -1.784], ["Tl", 0.5, 0.0, -1.784], ["Sb", 0.0, 0.0, 0.014], ["O", 0.0, 0.0, -1.864], ["F", 0.2361, 0.2361, 0.006], ["F", 0.2361, 0.764, 0.006], ["F", 0.7639, 0.2361, 0.006], ["F", 0.7639, 0.764, 0.006], ["F", 0.0, 0.0, 1.864]], "relaxed_in": "r²SCAN+rVV10"}, "bulk_crystal": {"cell": {"a": 5.787, "c": 9.482}, "sites": [["Tl", "4b", 0, 0.5, 0], ["Sb", "2a", 0, 0, 0.2429], ["O", "2a", 0, 0, 0.0478], ["F", "2a", 0, 0, 0.4503], ["F", "8c", 0.2348, 0.2348, 0.2687]], "relaxed_in": "r²SCAN+rVV10", "starting_structure": "a calculated one from the Alexandria database"}}, "ground_state": {"method": "r²SCAN+rVV10", "program": "dft", "energy_above_hull_meV_per_atom": 51, "magnetic_order": "none"}, "notes_on_the_results": {"notes": ["The layer changes its shape when it's freed, with atoms moving by up to 0.5 Å.", "Where the edges lie is less sure than the gap, since other valleys may come close.", "The layer's gap in HSE06 isn't given, since that is set up only for a layer with a gap of its own whose two faces' vacuum levels differ by under 0.5 eV.", "In the DFT code's r²SCAN+rVV10, with no dipole correction, the layer's gap is 2.55 eV with spin–orbit coupling and 2.69 eV without. Without the dipole correction, the field of the layer's images can move both these results, so neither can be set against the 2.64 eV that it has with that correction.", "The gap with spin–orbit coupling isn't given as a value, since its run lacks a dipole correction.", "The free layer's field may be why its gap is narrower than the crystal's. Its two edges would then lie towards opposite faces, and light might be only weakly absorbed between them. Neither was calculated.", "The shortest contact between the crystal's layers is Tl–F, which may be partly a chemical bond, unlike those in the van der Waals crystals of our tests.", "The longer bonds between the layers would make the crystal count as three-dimensional if all were about 0.1 Å shorter, so calling it layered says little about how firmly the layers hold."]}, "run_times": {"this_property": ["r²SCAN+rVV10 single point, 5 runs (9 atoms): from 11 s to 26 s (both of those: 96 k-points) on 4 vCPUs (Intel Xeon), summing to 86 s.", "r²SCAN+rVV10 relaxation in a fixed cell, 3 runs (9 atoms, 16 k-points, cell with vacuum): from 35 s (6 steps) to 47 s (7 steps) on 4 vCPUs (Intel Xeon), summing to 2.1 min.", "r²SCAN+rVV10 single point with band energies, 2 runs (9 atoms, 16 k-points, bands at 30 k-points, cell with vacuum): 16 s each on 16 vCPUs (Intel Xeon).", "r²SCAN+rVV10 single point with band energies, 2 runs (9 atoms, 16 k-points, bands at 13 k-points, cell with vacuum): 35 to 37 s each on 4 vCPUs (Intel Xeon).", "r²SCAN+rVV10+SOC single point with band energies, 2 runs (9 atoms, 16 k-points, cell with vacuum): 17 s (with a search for the band edges over many further k-points) and 27 s (bands at 12 k-points) on 16 vCPUs (Intel Xeon).", "Together these used 39 vCPU-minutes."]}}